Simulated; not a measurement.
{"formula": "FePdSbO6", "space_group": "P-31c", "property": "lattice thermal conductivity", "of": {"temperature_K": 300}, "method": {"name": "the phonons' Boltzmann equation with three-phonon, four-phonon and isotope scattering but none by spins, and wave-like tunnelling between branches, on forces from r²SCAN+U", "program": "The DFT code, phono3py 4.13 and FourPhonon 1.3, with our own scripts for the force constants", "known_error": "In our test of r²SCAN near 300 K on 44 crystals that are bonded in three dimensions, it lay typically 13% above single crystals' measured values and 50% above polycrystals', and one in ten was off by a factor of 2. None of those was a metal or a magnet, or held hydrogen."}, "notes": ["The conductivity is a mean over directions, for the perfect lattice as it is at 0 K, whether or not that survives to this temperature.", "The force constants were fitted to the forces in 78 randomly displaced supercells, with Born charges found by perturbation theory with PBEsol+U, on the crystal as relaxed in that, with a U of 3.5 eV on Fe.", "The forces are those of the antiferromagnetic state that was calculated, at 0 K. Heat that the spins carry is left out, and so is their scattering of phonons. That scattering would lower the lattice's part, above all where the spins are disordered. In our test at 300 K, MnF₂, MnO and MnTe, and NiO and Fe₂O₃ with a U, came out at 0.7 to 1.4 times their measured conductivities, but Cr₂O₃ at 3.4 times.", "The strongest bonds set the cubic forces' share, which says little of a loosely held atom.", "The carriers' medians are weighted by the heat that each mode carries, and that of the free path needn't be the product of the other two. These medians follow whichever modes still carry the heat, so more scattering can raise them.", "Branches are counted from the lowest at each wavevector.", "The phonons' mesh has 405 wavevectors, and a listed mode's share of the heat is that of all its equivalent wavevectors together. The modes nearest Γ also stand for the longer waves that the mesh misses, so their shares, and those of the lowest frequencies, depend on the mesh.", "Tunnelling between branches is in the conductivity, and is left out of the shares of the heat and of the medians.", "The crystal is taken as perfectly ordered, and any mixing of its elements on one kind of site, as in a solid solution, would usually lower the conductivity, and greatly if their masses differ widely.", "The heat capacity and the diffusivity too are the vibrations' alone.", "Wavevectors q are in the reciprocal axes of the conventional cell.", "The values leave out spin–orbit coupling.", "The remaining notes are on the crystal's structure and ground state.", "In our tests on oxides, the gap in r²SCAN with a U missed measured ones by 0.5 eV on average, and was about as often too wide as too narrow.", "r²SCAN+U can choose the wrong magnetic order, or give one to a crystal that really has none."], "values": {"conductivity_W_per_m_K": 13, "conductivity_by_axis_W_per_m_K": {"a": 14, "b": 14, "c": 10}, "isotopically_pure_conductivity_W_per_m_K": 13, "conductivity_in_100_nm_grains_W_per_m_K": 7.8, "conductivity_by_axis_within_one_100_nm_grain_W_per_m_K": {"a": 8.3, "b": 8.3, "c": 6.8}, "frequency_below_which_heat_is_carried_in_100_nm_grains_cm-1": {"50%": 109, "90%": 279}, "percent_of_heat_by_the_lowest_three_branches_in_100_nm_grains": 53, "lattice_thermal_diffusivity_mm2_per_s": 4.5, "isochoric_heat_capacity_MJ_per_m3_K": 2.78, "heat_carriers": {"median_free_path_nm": 54, "median_speed_km_per_s": 3.4, "median_lifetime_ps": 12, "percent_of_heat_capacity_that_carries_half_the_heat": 1.1}, "frequency_below_which_heat_is_carried_cm-1": {"50%": 87, "90%": 228}, "percent_of_heat_by_frequency_cm-1": {"0 to 50": 19, "50 to 100": 37, "100 to 150": 23, "150 to 200": 8, "200 to 250": 5, "250 to 300": 3, "300 to 350": 2, "over 350": 3}, "percent_of_heat_by_branch": {"1": 19, "2": 24, "3": 22, "4": 4, "5": 8, "6": 5, "7 to 54": 17}, "modes_that_carry_the_most_heat": [{"branch": 3, "at": "q = (1/9, 0, 0)", "equivalent_wavevectors": 6, "frequency_cm-1": 62, "speed_km_per_s": 7.2, "lifetime_ps": 30, "percent_of_heat": 7.3}, {"branch": 1, "at": "q = (1/9, 0, 1/5)", "equivalent_wavevectors": 12, "frequency_cm-1": 38, "speed_km_per_s": 3.3, "lifetime_ps": 71, "percent_of_heat": 6.3}, {"branch": 2, "at": "q = (1/9, 0, 0)", "equivalent_wavevectors": 6, "frequency_cm-1": 36, "speed_km_per_s": 4.2, "lifetime_ps": 64, "percent_of_heat": 5.5}, {"branch": 3, "at": "q = (1/9, 0, 1/5)", "equivalent_wavevectors": 12, "frequency_cm-1": 78, "speed_km_per_s": 6.7, "lifetime_ps": 11, "percent_of_heat": 3.7}, {"branch": 3, "at": "q = (0, 0, 1/5)", "equivalent_wavevectors": 2, "frequency_cm-1": 44, "speed_km_per_s": 5.6, "lifetime_ps": 58, "percent_of_heat": 2.9}, {"branch": 2, "at": "q = (1/9, 0, 1/5)", "equivalent_wavevectors": 12, "frequency_cm-1": 45, "speed_km_per_s": 4.0, "lifetime_ps": 18, "percent_of_heat": 2.4}, {"branch": 2, "at": "q = (2/9, −1/9, 1/5)", "equivalent_wavevectors": 6, "frequency_cm-1": 68, "speed_km_per_s": 3.7, "lifetime_ps": 45, "percent_of_heat": 2.0}, {"branch": 5, "at": "q = (2/9, 0, 1/5)", "equivalent_wavevectors": 12, "frequency_cm-1": 128, "speed_km_per_s": 5.9, "lifetime_ps": 9.6, "percent_of_heat": 2.0}], "heat_capacity_weighted_anharmonic_linewidth_percent_of_frequency": 0.85, "cubic_forces_at_classical_thermal_displacements_percent_of_harmonic": 13, "four_phonon_percent_of_heat_carrying_phonons_scattering": 4, "tunnelling_percent_of_conductivity": 3}, "structure": {"cell": {"a": 5.09, "c": 8.726}, "sites": [["Fe", "2b", 0, 0, 0], ["Pd", "2c", "1/3", "2/3", 0.25], ["Sb", "2d", "2/3", "1/3", 0.25], ["O", "12i", 0.001, 0.3402, 0.6275]], "relaxed_in": "r²SCAN+U (U = 2.5 eV on Fe)", "starting_structure": "a calculated one from the Alexandria database"}, "ground_state": {"method": "r²SCAN+U", "program": "dft", "energy_above_hull_meV_per_atom": 60, "magnetic_order": "antiferromagnetic"}, "notes_on_the_results": {"notes": ["The conductivity would be 4% higher without four-phonon scattering, and unchanged in the relaxation-time approximation.", "Our own correction for the longest sound waves, which phono3py's mesh samples poorly, gives 13% of the conductivity.", "The grains' walls are taken to scatter every phonon. The conductivity in grains includes 0.39 W/(m K) of tunnelling, which was calculated again with the walls' scattering added to the modes' widths. The values by axis within one grain include tunnelling.", "Tunnelling isn't calculated again for the mean values without four-phonon scattering and with one isotope of each element, but is held at 0.38 W/(m K).", "By the fitted force constants, the lowest optical mode at Γ is 115 cm⁻¹, moving the atoms mostly perpendicular to c, with 41% of its kinetic energy on Sb, 36% on Pd and 23% on O; and the lowest mode of the waves that double the cell, at A, is 72 cm⁻¹, moving the atoms mostly perpendicular to c, with 34% of its kinetic energy on Sb, 29% on Pd, 24% on O and 13% on Fe. A mode can be low because its atoms are heavy, so these shares needn't show which atom is held most loosely.", "A separate calculation of its harmonic spectrum, by frozen waves, found no imaginary mode at its own wavevectors."]}, "run_times": {"this_property": ["Drawing of randomly displaced supercells: 2 s on 4 vCPUs (AMD EPYC).", "r²SCAN+U single point, 82 runs (spin-polarised): from 13 s (72 atoms, 2×2×2 k-mesh) to 83 s (90 atoms, 18 k-points) on 16 vCPUs (AMD EPYC), summing to 43 min.", "PBEsol+U single point (18 atoms, 48 k-points, spin-polarised): 10 s on 4 vCPUs (AMD EPYC).", "PBEsol+U single point (18 atoms, 320 k-points, spin-polarised): 18 s on 16 vCPUs (AMD EPYC).", "PBEsol+U relaxation (18 atoms, 48 k-points, spin-polarised, 5 steps): 8 s on 16 vCPUs (AMD EPYC).", "PBEsol+U single point with band energies, 3 runs (18 atoms, 320 k-points, spin-polarised): from 9 s (bands at 21 k-points) to 16 s (bands at 53 k-points) on 16 vCPUs (AMD EPYC), summing to 41 s.", "PBEsol+U DFPT permittivity and Born charges with their ground state (18 atoms, 144 k-points, further k-points of its own for the field's response, spin-polarised): 47 s on 16 vCPUs (AMD EPYC).", "phono3py and FourPhonon, phonon Boltzmann transport with three-phonon scattering and randomly sampled four-phonon processes, after a fit of force constants to given forces (18 atoms, 405 three-phonon q-points): 3.9 min on 16 vCPUs (AMD EPYC).", "Together these used 13 vCPU-hours."]}}